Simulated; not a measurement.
{"formula": "Sr2InSbO6", "space_group": "P2_1/c", "property": "dielectric response", "method": {"name": "r²SCAN perturbation theory, at 0 K", "program": "dft", "known_error": "In our tests against measurements, in r²SCAN, electronic permittivities of main-group and closed-shell compounds were typically 4% too high (65 crystals), and static ones under 20 were 4% off (85, mostly measured at room temperature)."}, "notes": ["The indices and the reflectance, at normal incidence, hold well below the gap and above the vibrations, and the polarisability is by Clausius and Mossotti's relation. A single permittivity is a mean over directions, and the single index and the reflectance follow from the mean electronic permittivity. The principal indices are listed lowest first, and the birefringence is their spread.", "Tensors have x along a and y in the plane of a and b, and a Born tensor is that of the atom at its site's listed position, with a row for each direction of the field. An element's sites are numbered in the structure's order.", "The listed frequencies are harmonic, at Γ and transverse, with each degenerate set given once. Stability away from Γ wasn't calculated.", "The values leave out spin–orbit coupling.", "The remaining notes are on the crystal's structure and ground state.", "The gap in r²SCAN is typically 20 to 30% too narrow, by our tests."], "caution": "The crystal's structure or ground state is in some doubt; see the notes after the results.", "values": {"static_permittivity": 15.3, "electronic_permittivity": 3.94, "ionic_permittivity": 11.4, "refractive_index": 1.99, "principal_refractive_indices": [1.982, 1.983, 1.99], "birefringence": 0.008, "reflectance_below_the_gap": 0.109, "electronic_polarisability_Å3_per_formula_unit": 15.8, "static_permittivity_tensor": [[14.1, 0, -0.1], [0, 16.1, 0], [-0.1, 0, 15.8]], "electronic_permittivity_tensor": [[3.96, 0, 0], [0, 3.93, 0], [0, 0, 3.93]], "born_charges_e": [{"site": "Sr", "mean": 2.5, "tensor": [[2.55, -0.11, -0.02], [-0.13, 2.48, 0], [0.01, 0.02, 2.46]]}, {"site": "In", "mean": 3.6, "tensor": [[3.61, -0.16, 0.26], [0.14, 3.6, 0.03], [-0.2, 0.06, 3.6]]}, {"site": "Sb", "mean": 4.73, "tensor": [[4.72, -0.23, -0.38], [0.2, 4.73, -0.03], [0.3, -0.09, 4.74]]}, {"site": "O1", "mean": -2.22, "tensor": [[-1.89, -0.04, -0.09], [-0.07, -1.74, 0.03], [-0.15, 0.04, -3.03]]}, {"site": "O2", "mean": -2.22, "tensor": [[-2.49, 0.58, 0.07], [0.64, -2.37, -0.02], [0.04, 0, -1.8]]}, {"site": "O3", "mean": -2.22, "tensor": [[-2.33, -0.62, 0.1], [-0.6, -2.53, 0.13], [0.05, 0.11, -1.8]]}], "infrared_active_frequencies_cm-1": [96, 106, 114, 120, 129, 144, 147, 150, 155, 200, 211, 214, 218, 219, 222, 251, 262, 270, 273, 315, 325, 329, 345, 353, 366, 390, 453, 625, 625, 632, 635, 637, 641], "permittivity_that_each_adds": [0.02, 0.18, 0.49, 0.38, 0.02, 1.21, 0.31, 0.68, 0.69, 0.59, 0.52, 1.3, 0.7, 0.69, 0.03, 0.01, 0.03, 0.03, 0.05, 0.75, 0.09, 0.27, 0.6, 0.86, 0.04, 0.01, 0.02, 0.0, 0.29, 0.0, 0.27, 0.0, 0.24], "other_optical_frequencies_cm-1": [98, 115, 117, 137, 137, 138, 152, 161, 175, 213, 250, 276, 320, 359, 383, 403, 409, 436, 515, 516, 518, 693, 723, 740], "highest_polar_longitudinal_frequency_cm-1": 726}, "measured": ["Measured on Sr2InSbO6 (cubic): static permittivity 11 (at 1 MHz)."], "structure": {"cell": {"a": 5.736, "b": 5.754, "c": 9.925, "beta": 125.2}, "sites": [["Sr", "4e", 0.2563, 0.0298, 0.75], ["In", "2a", 0, 0, 0], ["Sb", "2d", 0.5, 0, 0.5], ["O", "4e", 0.1901, 0.016, 0.2604], ["O", "4e", 0.2628, 0.7064, 0.0362], ["O", "4e", 0.3338, 0.2258, 0.038]], "relaxed_in": "r²SCAN", "starting_structure": "a calculated one from the Materials Project"}, "ground_state": {"method": "r²SCAN", "program": "dft", "energy_above_hull_meV_per_atom": 0, "magnetic_order": "none"}, "notes_on_the_results": {"notes": ["Of the 11.4 that the ions add to the mean permittivity, 1.30 comes from the vibration at 214 cm⁻¹ (kinetic energy 52% In, 38% O and 10% Sb) and 1.21 from that at 144 cm⁻¹ (60% Sr, 15% In, 12% Sb and 12% O). The lowest vibration that adds 0.1 or more is at 106 cm⁻¹ (76% Sr and 18% In), and adds 0.18. The polar vibrations' mean frequency, weighted by what each adds and taken over inverse squares, is 187 cm⁻¹.", "The lowest optical vibration's kinetic energy is 65% Sr, 13% Sb and 12% O, and the highest one's 100% O.", "The structure's symmetry forbids piezoelectricity.", "The remaining notes are on the crystal's structure and ground state.", "Learned potentials relaxed some other structures of this formula and put them higher, and DFT didn't calculate them, so one may still be lower."]}, "run_times": {"this_property": ["r²SCAN DFPT Γ-point phonons, permittivity and Born charges with their ground state (20 atoms, 60 k-points, further k-points of its own for the field's response): 70 s on 16 vCPUs (AMD EPYC)."]}}